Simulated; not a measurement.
{"formula": "Hf2IrPd", "space_group": "Cmcm", "property": "Bader charges", "method": {"name": "r²SCAN, with Bader's analysis of the density", "program": "our DFT code", "known_error": "In our tests on over 100 crystals, our DFT code's and VASP's mean charges of an element differed by 0.01 e in the median, and by about 0.3 e at most, in perchlorates, where our DFT code's match a calculation with all the electrons."}, "notes": ["A Bader charge is not an oxidation state: in a salt it's usually smaller, and in an alloy it also counts how the atoms share the space.", "Our own script averages the atoms' charges, and gives any maximum of the density on a bond between two like atoms of a non-metal or metalloid to those atoms.", "Electrons between the atoms, as in an electride, count as an atom's unless the density has a maximum there.", "The values leave out spin–orbit coupling."], "values": {"mean_charges_e": {"Hf": 1.73, "Ir": -2.17, "Pd": -1.3}, "mean_basin_volumes_Å3": {"Hf": 13.4, "Ir": 25.5, "Pd": 20.8}}, "structure": {"cell": {"a": 3.482, "b": 19.39, "c": 4.333}, "sites": [["Hf", "4c", 0, 0.0641, 0.25], ["Hf", "4c", 0, 0.8039, 0.25], ["Ir", "4c", 0, 0.6674, 0.25], ["Pd", "4c", 0, 0.4441, 0.25]], "relaxed_in": "r²SCAN", "starting_structure": "a calculated one from the Open Quantum Materials Database"}, "ground_state": {"method": "r²SCAN", "program": "our DFT code", "energy_above_hull_meV_per_atom": 10, "magnetic_order": "none"}, "notes_on_the_results": {"notes": ["The remaining notes are on the crystal's structure and ground state.", "The crystal lies 10 meV per atom above another structure of this formula, one built by analogy with a form of Hf₂CoPd, in space group C2/m."]}, "run_times": {"this_property": ["Our DFT code, r²SCAN single point with Bader charges (8 atoms, 640 k-points): 1.8 min on 4 vCPUs (Intel Xeon)."]}}